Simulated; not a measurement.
{"material": "amorphous SiO₂/largely crystalline HfO₂ with an oxide layer of U, at 3.6×10¹⁴ cations/cm²", "family": "thinner and thicker dipole layers between amorphous silica and largely crystalline hafnia", "design": {"dopant": "U", "codopant": null, "share": 50, "cations": 4}, "added_cations_1e14_per_cm2": {"U": 3.63}, "method": "Learned potentials made this structure. NEP89 quenched the two films, and PET-MAD relaxed them, and then, with every mass set to 25 u, melted the middle of the stack at 5000 K, held it at 3200 K for 4.5 ps, cooled it to 1400 K in 9 ps and then to 100 K, and relaxed it. r²SCAN at 500 eV (PAW, Γ point, dipole correction) then relaxed it for up to 12 steps, towards 0.12 eV/Å. Atoms tagged 0 stayed where the potentials put them, and those tagged 2 moved as one body. The undoped stacks' and crystalline oxides' values were calculated beforehand in the DFT code, with the same PAW files. A threshold shift is the vacuum step of a blank, which is the same stack with a layer of HfO₂, less this stack's. The blank's layer has as many cations as this one. What HSE06 adds to the blank is taken from a blank with eight. No cell was tested for whether bonds still join the silica to the hafnia.", "check_against_measurements": "At this dose the method failed its check. With La, Al and Y, mean shifts from the blank were 0.165 V off, where predicting no shift gives 0.166, though the three came out in the measured order. From the stack with no layer, which wasn't the check's zero, they were 0.05 V off. The measured values were interpolated or scaled from other doses, and the other elements and quantities are unchecked at this one. No measured shift was compared for U.", "limits": "There is no silicon channel, gate metal or fixed charge, and the layer was put at the interface by hand. The potentials have no explicit long-range electrostatics. PET-MAD's energies favour large dipoles more than r²SCAN's do, so it probably exaggerates differences between layers. The slab's free faces can set its gap. The melt's height is fixed by an assumed volume for each oxide, which the added thickness mostly repeats.", "note": "This is one small glass. Its step scatters from glass to glass by 0.6 to 1.2 V, depending on the layer, so only the mean of many is a prediction. A state's shares are as the DFT code divides it among the atoms, and another division would give other shares.", "zero_of_the_shifts": "The blank only adds HfO₂ to HfO₂, which should shift nothing, yet its vacuum step lies 0.21 ± 0.05 V from that of the stack with no layer, for an unknown cause. So the zero of these shifts is unsure by about that much, and those from the blank were mostly more negative than the measured ones.", "threshold_shift_of_all_cells_V": {"mean": -0.295, "standard_error": 0.068, "cells": 122, "mean_from_the_stack_with_no_layer": -0.094}, "r2SCAN": {"vacuum_step_hafnia_less_silica_eV": -0.682, "slab_gap_eV": 1.347, "highest_filled_state_shares": {"O": 0.95, "Si": 0.0, "Hf": 0.05, "U": 0.0}, "lowest_empty_state_shares": {"O": 0.12, "Si": 0.0, "Hf": 0.0, "U": 0.88}, "threshold_shift_V": -1.11, "largest_force_left_eV_per_angstrom": 0.075, "dopants": {"U": {"effective_coordination_number": 4.8, "oxygen_bond_angstrom": 2.035, "share_of_its_oxygens_on_Si": 0.06, "share_of_its_oxygens_on_Hf": 0.83}}, "Si_O_Si_bridges": 43, "oxygens_on_one_Si": 10, "O_O_bonds": 0}, "structure_from_the_learned_potentials": {"cell_angstrom": [10.5, 10.5, 29.0], "elements": "O Si O O O O O O O O O O O Si Si Si O O Si Si O O O O Si Si O Si Si O Si O Si O O O O Si O Si Si O O O Si O O O O O Si O O O O O O O Si O Si O Si O O Si Si Si Si O O O O Hf O O O Hf O O O Hf O O Hf O O Hf Hf O O Hf O O O O Hf O O O O Hf Hf O Hf O Hf Hf O Hf O O O Hf O O Hf O O Hf O O O Hf Hf O Hf O O O O Hf Hf O O Hf O O O O O Hf O O O O O O O O O O U O U U U O O O", "tags": "1001100011101111001100100000111001101100011111010110100111100001110011001211212221112211222111111221212222212112122211212211211122122112211122211111111111111111", "positions_angstrom": [[8.104, 1.125, 11.909], [8.002, 7.991, 6.296], [7.133, 3.147, 7.667], [8.068, 6.399, 9.63], [0.69, 5.268, 10.424], [8.863, 3.274, 5.759], [6.727, 7.056, 5.909], [1.797, 2.548, 8.746], [6.481, 5.569, 13.259], [2.231, 7.186, 11.068], [2.106, 9.777, 11.771], [3.029, 1.208, 6.832], [9.406, 6.96, 12.158], [6.824, 0.015, 12.057], [8.29, 2.467, 11.069], [2.981, 8.426, 11.797], [7.755, 9.486, 5.634], [6.931, 1.698, 5.41], [1.437, 2.598, 13.31], [3.698, 8.806, 14.743], [6.109, 5.636, 8.042], [7.339, 0.576, 7.77], [9.844, 2.868, 10.628], [2.779, 5.827, 8.647], [5.842, 5.8, 6.455], [6.678, 1.872, 8.537], [9.803, 2.257, 8.215], [6.895, 0.259, 6.212], [5.131, 9.272, 9.711], [0.624, 4.513, 16.263], [3.738, 4.007, 12.38], [10.271, 7.116, 8.427], [10.006, 3.238, 6.896], [3.605, 8.106, 13.26], [1.472, 2.281, 14.882], [5.298, 10.439, 6.214], [5.944, 5.593, 10.666], [6.41, 4.718, 11.93], [10.113, 4.796, 7.342], [2.876, 5.554, 7.048], [8.895, 7.682, 9.085], [7.154, 2.338, 9.966], [7.952, 3.986, 11.727], [6.118, 10.345, 10.502], [9.035, 8.511, 11.855], [10.149, 9.554, 12.362], [8.03, 8.326, 7.88], [3.184, 4.763, 11.06], [1.516, 6.285, 6.463], [8.912, 7.977, 14.975], [0.716, 0.066, 11.714], [4.183, 9.732, 8.379], [5.933, 0.516, 13.267], [0.881, 2.665, 6.247], [4.234, 6.1, 6.324], [9.13, 8.74, 10.232], [9.323, 7.092, 17.325], [4.214, 8.747, 10.872], [2.224, 5.775, 10.231], [3.01, 3.944, 6.854], [10.464, 6.344, 7.003], [6.355, 4.455, 5.64], [4.367, 0.51, 7.417], [2.928, 2.637, 12.656], [0.52, 0.636, 10.158], [6.452, 6.413, 9.396], [2.219, 2.569, 7.166], [7.271, 3.165, 6.054], [0.341, 2.08, 9.454], [5.915, 7.921, 9.274], [9.401, 7.14, 5.997], [5.075, 1.674, 8.32], [5.778, 4.212, 18.08], [9.148, 10.094, 23.162], [7.641, 2.043, 19.925], [0.392, 10.03, 19.634], [5.648, 8.63, 21.769], [7.496, 3.047, 18.238], [2.148, 0.853, 21.582], [2.149, 3.378, 21.77], [7.399, 0.887, 23.538], [5.655, 4.798, 14.917], [9.268, 1.958, 17.85], [7.576, 9.065, 12.306], [7.397, 7.511, 22.059], [3.897, 6.138, 23.53], [5.283, 3.568, 12.051], [2.04, 0.575, 19.441], [2.149, 10.095, 23.164], [3.9, 8.946, 23.59], [9.146, 0.847, 21.579], [5.716, 5.833, 19.41], [7.614, 0.188, 15.634], [0.162, 10.162, 16.295], [0.337, 4.784, 19.464], [2.255, 6.615, 17.778], [5.781, 1.005, 15.386], [3.899, 0.888, 23.534], [2.149, 8.628, 21.771], [3.744, 4.906, 13.754], [5.649, 6.104, 21.577], [2.339, 5.552, 19.516], [3.898, 2.263, 22.063], [9.148, 3.373, 21.774], [5.648, 4.847, 23.159], [7.395, 3.697, 23.589], [3.897, 7.514, 22.06], [0.353, 3.321, 18.024], [7.397, 8.945, 23.585], [3.733, 7.998, 17.906], [3.722, 1.903, 19.69], [0.4, 3.694, 23.589], [8.412, 9.834, 18.291], [5.649, 10.096, 23.162], [9.15, 8.624, 21.771], [0.396, 6.136, 23.539], [2.016, 0.765, 16.016], [3.55, 7.516, 15.783], [9.152, 6.097, 21.578], [9.322, 0.728, 19.495], [2.143, 6.102, 21.58], [3.899, 3.697, 23.588], [0.403, 2.13, 19.938], [9.924, 5.05, 11.942], [0.398, 7.508, 22.064], [3.007, 9.832, 18.144], [4.202, 2.886, 18.04], [9.01, 4.455, 17.565], [0.399, 8.944, 23.59], [7.398, 6.138, 23.53], [2.43, 9.78, 14.805], [2.148, 4.846, 23.162], [7.397, 2.26, 22.064], [3.73, 7.27, 19.858], [5.498, 7.143, 17.949], [0.399, 2.259, 22.063], [5.648, 3.38, 21.768], [6.04, 2.964, 14.838], [4.071, 4.691, 19.784], [2.361, 3.957, 18.107], [5.651, 0.854, 21.582], [9.148, 4.845, 23.162], [0.396, 0.885, 23.534], [7.494, 7.262, 19.916], [0.647, 1.384, 12.616], [4.941, 9.604, 15.38], [9.186, 4.996, 14.043], [7.193, 5.636, 15.899], [0.202, 7.244, 19.906], [6.143, 1.836, 17.37], [3.989, 4.772, 16.275], [0.772, 4.039, 12.978], [8.876, 9.342, 16.436], [1.5, 1.592, 17.772], [2.338, 5.59, 15.716], [9.207, 5.883, 15.71], [9.154, 6.14, 19.411], [0.956, 6.615, 15.005], [3.846, 1.64, 16.346], [7.606, 4.814, 19.616]]}, "structure_after_r2SCAN": {"cell_angstrom": [10.5, 10.5, 29.0], "elements": "O Si O O O O O O O O O O O Si Si Si O O Si Si O O O O Si Si O Si Si O Si O Si O O O O Si O Si Si O O O Si O O O O O Si O O O O O O O Si O Si O Si O O Si Si Si Si O O O O Hf O O O Hf O O O Hf O O Hf O O Hf Hf O O Hf O O O O Hf O O O O Hf Hf O Hf O Hf Hf O Hf O O O Hf O O Hf O O Hf O O O Hf Hf O Hf O O O O Hf Hf O O Hf O O O O O Hf O O O O O O O O O O U O U U U O O O", "tags": "1001100011101111001100100000111001101100011111010110100111100001110011001211212221112211222111111221212222212112122211212211211122122112211122211111111111111111", "positions_angstrom": [[8.081, 1.091, 11.914], [8.002, 7.991, 6.296], [7.133, 3.147, 7.667], [8.071, 6.394, 9.626], [0.675, 5.23, 10.371], [8.863, 3.274, 5.759], [6.727, 7.056, 5.909], [1.797, 2.548, 8.746], [6.391, 5.473, 13.24], [2.181, 7.201, 10.964], [2.079, 9.76, 11.752], [3.029, 1.208, 6.832], [9.393, 6.906, 12.124], [6.808, -0.034, 12.018], [8.28, 2.43, 11.073], [2.946, 8.402, 11.729], [7.755, 9.486, 5.634], [6.931, 1.698, 5.41], [1.419, 2.551, 13.212], [3.641, 8.594, 14.67], [6.109, 5.636, 8.042], [7.339, 0.576, 7.77], [9.834, 2.848, 10.629], [2.779, 5.827, 8.647], [5.842, 5.8, 6.455], [6.678, 1.872, 8.537], [9.803, 2.257, 8.215], [6.895, 0.259, 6.212], [5.129, 9.259, 9.694], [0.481, 4.334, 16.09], [3.712, 3.928, 12.295], [10.271, 7.116, 8.427], [10.006, 3.238, 6.896], [3.555, 7.981, 13.165], [1.525, 2.213, 14.774], [5.298, 10.439, 6.214], [5.941, 5.571, 10.651], [6.368, 4.655, 11.894], [10.113, 4.796, 7.342], [2.876, 5.554, 7.048], [8.895, 7.682, 9.085], [7.159, 2.313, 9.963], [7.921, 3.95, 11.7], [6.136, 10.322, 10.465], [9.02, 8.466, 11.855], [10.135, 9.508, 12.362], [8.03, 8.326, 7.88], [3.171, 4.773, 11.033], [1.516, 6.285, 6.463], [8.877, 7.899, 14.856], [0.678, 0.023, 11.677], [4.183, 9.732, 8.379], [5.868, 0.444, 13.203], [0.881, 2.665, 6.247], [4.234, 6.1, 6.324], [9.122, 8.734, 10.237], [9.281, 6.995, 17.188], [4.2, 8.77, 10.856], [2.201, 5.762, 10.197], [3.01, 3.944, 6.854], [10.464, 6.344, 7.003], [6.355, 4.455, 5.64], [4.367, 0.51, 7.417], [2.875, 2.556, 12.482], [0.484, 0.601, 10.122], [6.454, 6.406, 9.396], [2.219, 2.569, 7.166], [7.271, 3.165, 6.054], [0.339, 2.063, 9.443], [5.902, 7.904, 9.27], [9.401, 7.14, 5.997], [5.075, 1.674, 8.32], [5.766, 4.103, 17.87], [9.094, 9.931, 22.999], [7.572, 1.871, 19.767], [0.328, 9.87, 19.43], [5.594, 8.467, 21.605], [7.428, 2.878, 18.107], [2.094, 0.69, 21.419], [2.095, 3.215, 21.607], [7.344, 0.724, 23.374], [5.614, 4.672, 14.906], [9.189, 1.822, 17.691], [7.556, 9.02, 12.292], [7.343, 7.348, 21.895], [3.842, 5.975, 23.366], [5.253, 3.488, 11.952], [1.992, 0.418, 19.289], [2.094, 9.932, 23.0], [3.845, 8.783, 23.426], [9.092, 0.684, 21.416], [5.66, 5.679, 19.248], [7.501, 0.015, 15.557], [0.027, 10.146, 16.106], [0.279, 4.583, 19.355], [2.187, 6.467, 17.616], [5.681, 0.866, 15.29], [3.844, 0.725, 23.37], [2.094, 8.465, 21.608], [3.705, 4.752, 13.715], [5.595, 5.941, 21.414], [2.263, 5.406, 19.365], [3.844, 2.1, 21.899], [9.094, 3.21, 21.61], [5.594, 4.684, 22.995], [7.341, 3.534, 23.425], [3.842, 7.351, 21.897], [0.284, 3.144, 17.894], [7.343, 8.782, 23.422], [3.693, 7.845, 17.752], [3.637, 1.777, 19.503], [0.345, 3.532, 23.425], [8.302, 9.714, 18.135], [5.595, 9.933, 22.999], [9.096, 8.462, 21.607], [0.341, 5.973, 23.375], [1.94, 0.612, 15.874], [3.567, 7.248, 15.649], [9.097, 5.934, 21.414], [9.271, 0.572, 19.352], [2.088, 5.939, 21.416], [3.844, 3.534, 23.425], [0.341, 1.963, 19.766], [9.905, 4.994, 11.87], [0.343, 7.345, 21.9], [2.958, 9.671, 18.004], [4.163, 2.766, 17.868], [8.957, 4.367, 17.478], [0.344, 8.781, 23.426], [7.343, 5.976, 23.366], [2.333, 9.506, 14.823], [2.094, 4.683, 22.998], [7.343, 2.097, 21.9], [3.666, 7.091, 19.683], [5.462, 6.999, 17.797], [0.344, 2.096, 21.899], [5.594, 3.217, 21.604], [6.036, 2.857, 14.792], [3.998, 4.51, 19.532], [2.248, 3.856, 17.864], [5.596, 0.691, 21.418], [9.094, 4.682, 22.999], [0.342, 0.722, 23.37], [7.456, 7.082, 19.728], [0.574, 1.351, 12.564], [4.871, 9.43, 15.284], [9.111, 4.849, 13.951], [7.208, 5.547, 15.791], [0.166, 7.038, 19.724], [6.028, 1.685, 17.287], [3.938, 4.523, 16.198], [0.77, 4.009, 12.917], [8.798, 9.193, 16.327], [1.455, 1.439, 17.62], [2.268, 5.347, 15.665], [9.192, 5.747, 15.592], [9.099, 5.932, 19.259], [0.942, 6.453, 14.942], [3.787, 1.48, 16.177], [7.532, 4.618, 19.511]]}, "run_times": ["melt and quench of 2 cells with the learned potential PET-MAD, 64 runs (160 atoms): 1,976 to 4,891 s each on 4 vCPUs (AMD EPYC, Intel Xeon).", "r²SCAN relaxation, 128 runs (160 atoms): 357 to 4,882 s each on 16 vCPUs (AMD EPYC, Intel Xeon).", "HSE06 single point, 4 runs (160 atoms): 571 to 777 s each on 16 vCPUs (AMD EPYC)."]}